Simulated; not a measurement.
{"formula": "Sr2Pd3AsP2", "space_group": "Immm", "property": "orbital make-up of the electronic states", "method": {"name": "r²SCAN, with Löwdin's projections of the states", "program": "our DFT code", "known_error": "In our tests on 61 crystals, our DFT code and VASP agreed within 0.05 eV on a centre and 1 point on a share nine times in ten, but another choice of orbitals often changes a share by 10 to 60% of itself, and typically moves a centre by 0.1 eV, or by 0.3 for an early metal's d and 0.7 for a metal's p."}, "notes": ["Our DFT code projects the states on free atoms' orbitals, made orthogonal by Löwdin's method, and our own script averages over energy, so counts and shares are approximate.", "A shell's centre is the mean energy of the middle 80% of its filled states, over all its element's atoms, and its marks are the means around their 10% and 90% points. Its count includes its share of the bonds, so a formally empty shell has one too.", "Energies are from the Fermi level, and states are counted down to −12 eV, or −17 for As 4s, As 4p and P 3p. A shell may have gaps between its marks, so its centre is a mean and needn't be a level. Weight in a distant band can pull a mark far out, and the centre too.", "Densities of states are of both spins, and are converged to about 5%, except beside narrow peaks and in dips. Those at the Fermi level are averaged over about 0.1 eV, so beside a steep edge they take in its tail.", "The rest of the states lies in shells that aren't named, such as most elements' outer s, or in no orbital, as between the atoms. Most metals' empty p shells aren't projected on, so their neighbours' counts and shares take in part of that weight.", "The empty d shell of Sr is projected on for the shares, and not for the counts.", "The d shell of Sr is wide enough to take in part of the neighbours' states, so its weight at the Fermi level can be too high."], "structure": {"cell": {"a": 4.238, "b": 4.283, "c": 34.831}, "sites": [["Sr", "4i", 0, 0, 0.1792], ["Sr", "4j", 0.5, 0, 0.0746], ["Pd", "2a", 0, 0, 0], ["Pd", "2c", 0.5, 0.5, 0], ["Pd", "4j", 0.5, 0, 0.251], ["Pd", "4j", 0.5, 0, 0.3856], ["As", "4j", 0.5, 0, 0.4577], ["P", "4i", 0, 0, 0.2877], ["P", "4i", 0, 0, 0.3525]], "relaxed_in": "r²SCAN", "starting_structure": "a calculated one, made by putting other elements into a structure from the Materials Project or the Crystallography Open Database and relaxing it with the learned potential PET-OMat"}, "values": {"filled_shells": {"Pd 4d": {"electrons_per_atom": 9.3, "centre_eV": -3.13, "lower_mark_eV": -5.0, "upper_mark_eV": -1.4}, "As 4s": {"electrons_per_atom": 1.7, "centre_eV": -11.33, "lower_mark_eV": -12.4, "upper_mark_eV": -6.4}, "As 4p": {"electrons_per_atom": 4.0, "centre_eV": -3.36, "lower_mark_eV": -5.6, "upper_mark_eV": -0.5}, "P 3p": {"electrons_per_atom": 3.9, "centre_eV": -3.77, "lower_mark_eV": -6.5, "upper_mark_eV": -0.8}}, "states_at_the_fermi_level_per_eV_per_atom": 0.3, "mean_states_per_eV_per_atom_in_ranges_from_the_fermi_level": {"−1.5 to 0 eV": 0.56, "−0.3 to 0 eV": 0.5, "0 to 0.3 eV": 0.22, "0 to 1.5 eV": 0.26}, "shares_at_the_fermi_level_percent": {"Pd 4d": 37, "P 3p": 25, "As 4p": 15, "Sr 4d": 15, "As 4s": 1, "the rest": 8}, "states_at_the_fermi_level_per_eV_per_atom_of_its_element": {"Sr 4d": 0.18, "Pd 4d": 0.3, "As 4s": 0.017, "As 4p": 0.36, "P 3p": 0.3}}, "ground_state": {"method": "r²SCAN", "program": "our DFT code", "energy_above_hull_meV_per_atom": 2, "magnetic_order": "none"}, "notes_on_the_results": {"notes": ["Within 1.5 eV of the Fermi level the density of states, per eV and atom and averaged over about 0.1 eV, is highest (0.80) at −1.40 eV. Within 1.5 eV of the Fermi level it is lowest (0.20) at +0.70 eV."]}, "run_times": {"this_property": ["Our DFT code, r²SCAN single point with density of states, 2 runs (16 atoms, 9×9×9 k-mesh, 16×16×16 k-mesh for the density of states): 2.2 to 2.5 min each on 16 vCPUs (AMD EPYC).", "Of these, the runs added for the analysis of the shells (methods run: r²SCAN) used 36 vCPU-minutes.", "Of these, the runs added for the analysis of the Fermi level (methods run: r²SCAN) used 40 vCPU-minutes.", "A calculation may also rest on runs that weren't added for it."]}}